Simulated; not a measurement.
{"formula": "HoScS3", "space_group": "Pnma", "property": "phonon spectrum", "method": {"name": "harmonic phonons by finite displacements in r²SCAN", "program": "Our DFT code for the forces and phonopy 4.13 for the interpolation, with our own scripts for the force constants and sums", "known_error": "In our tests of r²SCAN on insulators without moments, the highest optical frequency at Γ, without any longitudinal shift, was typically 1.3% from the measured one (91 crystals) and the entropy at 298 K 1.2% (62), with nine in ten within about 6 and 4%, but one soft polar mode was 30% too low."}, "notes": ["The force constants are from frozen waves at 8 distinct wavevectors, on a superlattice that is at least 12 Å across.", "The LO–TO splitting is from Born charges and ε∞ found by perturbation theory in our DFT code with r²SCAN.", "The optical frequencies at Γ are without the shift of the longitudinal modes.", "The sums over the modes are given whether or not the crystal survives to each temperature, and leave out anharmonicity and thermal expansion.", "The sums also lack the part of the 4f electrons that are held in the core.", "An instability between the calculated wavevectors could be missed, as could a weak one to a uniform strain.", "The Debye temperature is that of a Debye spectrum with the same mean frequency, and can lie far from the usual one, which rests on the sound waves.", "The dispersion's lines are in the reciprocal axes of the conventional cell, and run from Γ up to the wave that doubles the primitive cell. A point with * is interpolated, which is least sure for the lowest branches, and can make a real mode imaginary. At ζ = 0 the longitudinal modes have their shift for that direction.", "Wavevectors q are in the reciprocal axes of the conventional cell.", "Our tests of these vibrations against measurement had no crystal with a partly filled 4f shell in the core.", "The remaining notes are on the crystal's structure and ground state.", "Ho is calculated as trivalent, with its 4f electrons held in the core, so their moment and levels are left out. Its PAW file is pslibrary's, regenerated with an added f projector that was set by agreement with VASP.", "The gap in r²SCAN is usually too narrow, but the 4f levels that are left out, above all Pr's and Tb's, can really lie inside a wide gap, and make the real one narrower still."], "values": {"has_imaginary_modes": false, "highest_frequency_cm-1": 404, "optical_frequencies_at_gamma_cm-1": [25, 63, 68, 76, 77, 82, 88, 99, 106, 110, 110, 113, 120, 129, 142, 146, 154, 167, 170, 174, 176, 179, 184, 184, 185, 185, 206, 206, 208, 215, 218, 225, 240, 256, 257, 262, 270, 272, 273, 274, 276, 287, 289, 290, 294, 302, 302, 304, 306, 315, 315, 324, 325, 330, 333, 357, 362], "highest_longitudinal_frequency_at_gamma_cm-1": 404, "frequencies_at_zone_boundary_cm-1": {"q = (1/2, 0, 1/2)": [31, 31, 62, 62, 69, 69, 72, 72, 83, 83, 107, 107, 115, 115, 124, 124, 134, 134, 146, 146, 167, 167, 170, 170, 176, 176, 187, 187, 201, 201, 217, 217, 220, 220, 233, 233, 252, 252, 260, 260, 273, 273, 278, 278, 283, 283, 292, 292, 295, 295, 319, 319, 323, 323, 340, 340, 347, 347, 351, 351], "q = (1/2, 0, 0)": [33, 33, 62, 62, 68, 68, 79, 79, 88, 88, 98, 98, 99, 99, 145, 145, 151, 151, 153, 153, 165, 165, 171, 171, 190, 190, 190, 190, 200, 200, 209, 209, 212, 212, 242, 242, 251, 251, 255, 255, 265, 265, 278, 278, 283, 283, 288, 288, 301, 301, 311, 311, 312, 312, 322, 322, 364, 364, 389, 389], "q = (0, 1/2, 0)": [36, 36, 46, 46, 57, 57, 71, 71, 92, 92, 96, 96, 115, 115, 124, 124, 144, 144, 151, 151, 167, 167, 176, 176, 182, 182, 190, 190, 202, 202, 205, 205, 226, 226, 227, 227, 240, 240, 265, 265, 275, 275, 279, 279, 287, 287, 297, 297, 304, 304, 308, 308, 318, 318, 328, 328, 357, 357, 363, 363], "q = (0, 0, 1/2)": [37, 37, 57, 57, 62, 62, 68, 68, 83, 83, 98, 98, 113, 113, 143, 143, 152, 152, 157, 157, 161, 161, 183, 183, 187, 187, 190, 190, 201, 201, 202, 202, 216, 216, 234, 234, 252, 252, 253, 253, 264, 264, 271, 271, 277, 277, 288, 288, 293, 293, 314, 314, 318, 318, 323, 323, 365, 365, 380, 380], "q = (1/2, 1/2, 0)": [41, 41, 41, 41, 75, 75, 75, 75, 90, 90, 90, 90, 136, 136, 136, 136, 161, 161, 161, 161, 168, 168, 168, 168, 189, 189, 189, 189, 204, 204, 204, 204, 223, 223, 223, 223, 248, 248, 248, 248, 265, 265, 265, 265, 292, 292, 292, 292, 303, 303, 303, 303, 319, 319, 319, 319, 380, 380, 380, 380], "q = (0, 1/2, 1/2)": [51, 51, 53, 53, 66, 66, 75, 75, 78, 78, 82, 82, 142, 142, 149, 149, 151, 151, 154, 154, 164, 164, 182, 182, 185, 185, 188, 188, 195, 195, 212, 212, 223, 223, 229, 229, 245, 245, 247, 247, 262, 262, 264, 264, 278, 278, 290, 290, 300, 300, 310, 310, 320, 320, 324, 324, 371, 371, 378, 378], "q = (1/2, 1/2, 1/2)": [56, 56, 56, 56, 68, 68, 68, 68, 91, 91, 91, 91, 127, 127, 127, 127, 147, 147, 147, 147, 164, 164, 164, 164, 193, 193, 193, 193, 202, 202, 202, 202, 233, 233, 233, 233, 244, 244, 244, 244, 270, 270, 270, 270, 288, 288, 288, 288, 313, 313, 313, 313, 327, 327, 327, 327, 356, 356, 356, 356]}, "dispersion_cm-1": {"(ζ, 0, 0)": {"ζ = 0": [0, 0, 0, 25, 63, 68, 76, 77, 82, 88, 99, 106, 110, 110, 113, 120, 131, 142, 146, 162, 167, 170, 174, 177, 179, 184, 185, 185, 187, 206, 206, 208, 215, 219, 225, 256, 257, 262, 270, 272, 273, 274, 275, 276, 287, 289, 290, 301, 302, 302, 305, 306, 315, 324, 325, 329, 333, 357, 362, 404], "ζ = 1/4*": [30, 35, 37, 52, 67, 72, 72, 76, 80, 92, 95, 102, 110, 110, 124, 131, 136, 146, 149, 159, 161, 164, 174, 175, 184, 186, 192, 192, 196, 205, 206, 209, 211, 217, 228, 253, 255, 260, 260, 262, 263, 272, 277, 284, 286, 287, 287, 299, 300, 301, 303, 303, 314, 320, 325, 326, 344, 367, 372, 400], "ζ = 1/2": [33, 33, 62, 62, 68, 68, 79, 79, 88, 88, 98, 98, 99, 99, 145, 145, 151, 151, 153, 153, 165, 165, 171, 171, 190, 190, 190, 190, 200, 200, 209, 209, 212, 212, 242, 242, 251, 251, 255, 255, 265, 265, 278, 278, 283, 283, 288, 288, 301, 301, 311, 311, 312, 312, 322, 322, 364, 364, 389, 389]}, "(0, ζ, 0)": {"ζ = 0": [0, 0, 0, 25, 63, 68, 76, 77, 82, 88, 99, 108, 110, 113, 120, 120, 129, 142, 146, 154, 167, 170, 174, 177, 184, 184, 185, 185, 196, 206, 208, 215, 218, 221, 225, 240, 256, 257, 262, 270, 272, 274, 276, 280, 287, 289, 294, 302, 302, 305, 306, 313, 315, 324, 325, 330, 333, 357, 362, 368], "ζ = 1/4*": [19, 27, 37, 38, 57, 65, 71, 76, 89, 91, 92, 105, 112, 116, 120, 128, 128, 147, 152, 155, 161, 166, 171, 182, 183, 184, 185, 188, 198, 201, 213, 214, 217, 222, 227, 238, 244, 251, 260, 271, 272, 276, 278, 284, 284, 287, 292, 302, 303, 304, 305, 313, 315, 321, 326, 331, 343, 359, 363, 365], "ζ = 1/2": [36, 36, 46, 46, 57, 57, 71, 71, 92, 92, 96, 96, 115, 115, 124, 124, 144, 144, 151, 151, 167, 167, 176, 176, 182, 182, 190, 190, 202, 202, 205, 205, 226, 226, 227, 227, 240, 240, 265, 265, 275, 275, 279, 279, 287, 287, 297, 297, 304, 304, 308, 308, 318, 318, 328, 328, 357, 357, 363, 363]}, "(0, 0, ζ)": {"ζ = 0": [0, 0, 0, 25, 63, 68, 76, 77, 82, 88, 99, 106, 110, 110, 120, 121, 129, 142, 146, 154, 167, 170, 174, 179, 184, 184, 185, 185, 202, 206, 206, 208, 218, 223, 225, 240, 256, 257, 270, 272, 273, 274, 276, 280, 287, 289, 290, 294, 302, 303, 306, 311, 315, 315, 324, 325, 330, 357, 362, 396], "ζ = 1/4*": [25, 39, 39, 55, 59, 60, 71, 79, 82, 84, 89, 107, 112, 114, 127, 127, 141, 144, 159, 159, 164, 168, 170, 176, 181, 184, 187, 192, 203, 204, 206, 213, 216, 221, 228, 243, 249, 256, 260, 261, 264, 271, 275, 276, 280, 286, 287, 289, 297, 305, 306, 314, 315, 318, 319, 324, 351, 365, 366, 392], "ζ = 1/2": [37, 37, 57, 57, 62, 62, 68, 68, 83, 83, 98, 98, 113, 113, 143, 143, 152, 152, 157, 157, 161, 161, 183, 183, 187, 187, 190, 190, 201, 201, 202, 202, 216, 216, 234, 234, 252, 252, 253, 253, 264, 264, 271, 271, 277, 277, 288, 288, 293, 293, 314, 314, 318, 318, 323, 323, 365, 365, 380, 380]}}, "density_of_states": {"bin_width_cm-1": 25, "percent_of_modes": [0, 4, 8, 7, 4, 7, 9, 9, 9, 6, 9, 10, 10, 2, 5, 2, 0]}, "mean_frequency_cm-1": 205, "mean_frequency_by_element_cm-1": {"Ho": 93, "Sc": 222, "S": 237}, "debye_temperature_of_the_mean_frequency_K": 393, "widest_gap_cm-1": 0, "zero_point_energy_meV_per_atom": 38.1, "vibrational_free_energy_meV_per_atom": {"50 K": 38, "100 K": 34, "200 K": 18, "298 K": -8, "600 K": -131, "1000 K": -352}, "vibrational_entropy_J_per_K_mol_atoms": {"50 K": 3.2, "100 K": 9.5, "200 K": 21.3, "298 K": 30.0, "600 K": 46.6, "1000 K": 59.1}, "isochoric_heat_capacity_J_per_K_mol_atoms": {"50 K": 5.6, "100 K": 13.2, "200 K": 20.4, "298 K": 22.7, "600 K": 24.3, "1000 K": 24.7}, "isochoric_specific_heat_at_298_K_J_per_g_K": 0.371, "mean_on_site_force_constant_N_per_m": {"Ho": 115, "Sc": 148, "S": 117}, "rms_displacement_along_one_axis_at_298_K_Å": {"Ho": 0.101, "Sc": 0.087, "S": 0.096}, "rms_displacement_along_one_axis_at_0_K_Å": {"Ho": 0.038, "Sc": 0.046, "S": 0.052}, "rms_displacement_by_axis_at_298_K_Å": {"Ho": {"a": 0.079, "b": 0.123, "c": 0.097}, "Sc": {"a": 0.081, "b": 0.087, "c": 0.091}, "S": {"a": 0.087, "b": 0.106, "c": 0.096}}}, "structure": {"cell": {"a": 6.975, "b": 9.511, "c": 6.353}, "sites": [["Ho", "4c", 0.1008, 0.25, 0.4585], ["Sc", "4a", 0, 0, 0], ["S", "4c", 0.4504, 0.25, 0.6467], ["S", "8d", 0.1843, 0.5722, 0.6761]], "relaxed_in": "r²SCAN", "starting_structure": "a calculated one from the Materials Project"}, "ground_state": {"method": "r²SCAN", "program": "our DFT code", "energy_above_hull_meV_per_atom": 9, "magnetic_order_without_4f_moments": "none"}, "notes_on_the_results": {"notes": ["The zone's boundary is listed only where a wave doubles the cell. The softest mode there has 71% of its kinetic energy on Ho and 23% on S, and moves the atoms mostly along b. Ho moves furthest.", "The spectrum has no gap wider than 6 cm⁻¹.", "The remaining notes are on the crystal's structure and ground state.", "The crystal's relaxation began in space group Pna2_1 with 20 atoms in the primitive cell, and ended within 0.03 Å of the higher symmetry of space group Pnma."]}, "run_times": {"this_property": ["Our DFT code, r²SCAN single point (20 atoms, 64 k-points): 17 s on 4 vCPUs (AMD EPYC).", "Our DFT code, r²SCAN single point, 80 runs: from 11 s (20 atoms, 64 k-points) to 2.0 min (40 atoms, 32 k-points) on 16 vCPUs, summing to 55 min.", "Our DFT code, r²SCAN DFPT permittivity and Born charges with their ground state (20 atoms, 36 k-points, 384-point k-mesh for the field's response in a reduced basis): 3.8 min on 16 vCPUs (Intel Xeon Platinum 8375C).", "phonopy, phonon spectrum and thermal properties from given force constants (20 atoms): 4 s on 4 vCPUs (AMD EPYC).", "phonopy, phonon density of states from given force constants (20 atoms): 2 s on 4 vCPUs (AMD EPYC).", "phonopy, phonon dispersion from given force constants (20 atoms): 2 s on 4 vCPUs (AMD EPYC).", "Together these used 16 vCPU-hours."]}}